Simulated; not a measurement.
{"formula": "GaP", "space_group": "P6_3mc", "property": "point defect", "of": {"defect": "interstitial P"}, "method": {"name": "r²SCAN supercell at one k-point, searched from several starting structures in PBEsol, corrected for its size, and set against HSE06's band edges", "program": "VASP 6.6.1, with our DFT code for the band edges and the permittivity, and pydefect 0.10.1 for the correction", "known_error": "This sort of defect wasn't checked systematically, but donors' levels deeper than 0.1 eV were 0.4 eV from measured ones on average, and anion vacancies' 0.6 eV; formation energies were 0.5 eV off for Schottky and Frenkel pairs, nearly all in halides, and a like calculation of neutral oxygen vacancies was 0.8 eV off."}, "notes": ["Charges from +3 to −3 were calculated, in a supercell of 48 atoms whose images lie 10.0 Å apart. There, at one mean-value k-point, away from Γ, VASP relaxed 27 defect structures with PBEsol, and then, with r²SCAN, the best at each charge that the defect held. A relaxation stops, often at its first step in the second functional, once it is predicted to gain under 4 meV more in the first or 8 meV in the second, and that gain is counted. One that runs out of steps may have up to 50 meV left. The size correction (after Kumagai and Oba) uses a static permittivity of 10.9 to 11.6 by axis.", "The remaining notes are on the crystal's structure and ground state.", "The gap in r²SCAN is typically 20 to 30% too narrow, by our tests."], "caution": "Some of these results are doubtful; see the notes after them.", "values": {"host_band_gap_eV": 2.17, "stable_charges": [1, 0, -1], "transition_levels": [{"charges": "+1/0", "above_valence_band_eV": 0.7, "below_conduction_band_eV": 1.46}, {"charges": "0/-1", "above_valence_band_eV": 1.16, "below_conduction_band_eV": 1.0}], "formation_energy_with_fermi_level_at_valence_band_top_eV": {"+3": 3.24, "+2": 3.23, "+1": 2.9, "0": 3.6, "-1": 4.76}, "formation_energy_with_fermi_level_in_mid_gap_eV": 3.6, "growth_for_these_energies": {"favours_the_defect": "most", "chemical_potentials_from_elements_at_0_K_eV": {"P": 0.0}, "in_equilibrium_with": ["elemental P"]}, "opposite_growth": {"chemical_potentials_from_elements_at_0_K_eV": {"P": -1.03}, "in_equilibrium_with": ["elemental Ga"], "adds_to_formation_energy_eV": 1.03}, "unpaired_electrons": {"+1": 0, "0": 1, "-1": 0}, "capture_of_a_carrier": {"charge_before": -1, "captures": "hole", "zero_phonon_line_eV": 1.16, "relaxation_energy_eV": 0.28, "mean_phonon_energy_meV": 28, "huang_rhys_factor": 9.9, "classical_barrier_to_nonradiative_capture_eV": 0.69, "emission_peak_if_radiative_eV": 0.88, "emission_width_at_300_K_eV": 0.3}}, "structure": {"cell": {"a": 3.844, "c": 6.334}, "sites": [["Ga", "2b", "1/3", "2/3", 0], ["P", "2b", "1/3", "2/3", 0.3739]], "relaxed_in": "r²SCAN", "starting_structure": "a calculated one from the Open Quantum Materials Database"}, "ground_state": {"method": "r²SCAN", "program": "our DFT code", "energy_above_hull_meV_per_atom": 10, "magnetic_order": "none"}, "notes_on_the_results": {"notes": ["Aligned by the mean electrostatic potential, HSE06's valence-band top lies 0.24 eV below r²SCAN's, and its conduction-band bottom 0.19 eV above r²SCAN's, whose gap is 1.73 eV with the supercell's settings. Unless it is said below, a deep level stays put while those edges move, so its depth changes by that edge's shift.", "At a charge of −1, it has 1 P at 2.13 Å and 2 Ga at 2.26 to 2.29 Å, and one P atom has moved 1.2 Å away from it. At a charge of 0, with one unpaired electron and 63% of the atoms' spin on two P, it has 1 P at 2.16 Å and 3 Ga at 2.28 to 2.54 Å, and one P atom has moved 1.2 Å away from it. At a charge of +1, it has 2 P at 2.20 Å and 1 Ga at 2.22 Å, and one Ga atom has moved 1.0 Å away from it.", "At a charge of +3 it or the atoms near it can rearrange, but the best such structure that was found misses being stable by 0.34 eV where it comes nearest: it has 3 P at 2.22 to 2.32 Å.", "At a charge of −1 the defect can capture a hole from the valence-band top, which frees 1.16 eV. The atoms then move, by 4.0 amu^½ Å in mass-weighted distance, and give 0.28 eV to phonons, so the emission peaks at 0.88 eV. Of that relaxation, 0.03 eV is the correction for the cell's size, mostly for the ions' polarisation beyond it. The motion and its forces are only those within the cell. By the forces that set off that motion, the phonons' mean energy is 28 meV, and so the Huang–Rhys factor is 9.9. That makes the band 0.21 eV wide at half its height in the cold, and 0.30 eV at 300 K. The two states' parabolas cross 0.69 eV up, which is the classical barrier to capture without light. Any error in HSE06's gap passes into these energies. Stiff modes rule the phonons' mean energy, so the Huang–Rhys factor is a lower bound. In our tests in GaN, this method's emission peaks were 0.15 to 0.9 eV too low.", "With the Fermi level at the valence-band top, the formation energy is 8.53 eV at a charge of −2 and 10.57 eV at −3. By these runs those charges are never stable, and in a larger cell the defect may not keep them.", "The size correction reaches 1.8 eV, so the energy at a charge of +3 is less sure. Each charge's spin was chosen in PBEsol, at a k-point that splits degenerate levels, so a higher one may be the true one. Only the nearest neighbours are listed, so longer bonds may be left out.", "The remaining notes are on the crystal's structure and ground state.", "The crystal lies 10 meV per atom above another structure of this formula, a measured one (COD 9008846) in space group F-43m."]}, "run_times": {"this_property": ["Our DFT code, r²SCAN single point (4 atoms, 144 k-points): 5 s on 4 vCPUs (Intel Xeon Platinum 8375C).", "Our DFT code, HSE06 single point with band energies (4 atoms, 144 k-points, bands at 2 k-points): 13 s on 16 vCPUs (AMD EPYC).", "Our DFT code, r²SCAN single point with band energies (4 atoms, 320 k-points, bands at 4 k-points): 5 s on 4 vCPUs (AMD EPYC).", "Our DFT code, r²SCAN DFPT Γ-point phonons, permittivity and Born charges with their ground state (4 atoms, 245 k-points, 600-point k-mesh for the density and further k-points of its own for the field's response): 34 s on 4 vCPUs (AMD EPYC).", "pydefect, finite-size charge corrections, 32 runs: 2 to 3 s each on 4 vCPUs, summing to 72 s.", "Its runs, timed or not, include those on the perfect crystal, and any on an element, but not those behind its hull of competing phases."]}}